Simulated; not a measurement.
{"formula": "Ca3Cu2In7", "space_group": "R-3m", "property": "relaxed structure and formation energy", "method": {"name": "r²SCAN", "program": "dft", "known_error": "On alloys and other crystals with few anions or none in our tests, it missed measured formation enthalpies by 0.05 eV per atom and volumes by 1.5% on average. Its competing phases and elements may have used any of our builds. Put on one zero, their energies agreed within 0.13 meV per atom in nine of ten, but about one magnetic run in fifty ended in another state."}, "notes": ["A learned potential took the relaxation's first steps, and DFT finished it. No distortion of lower symmetry was looked for, except any that an order of spins or orbitals brings, so the crystal may be unstable against one.", "The hull is built from a list of measured and predicted phases of these elements, in the same method. Most of those were relaxed by a learned potential and then loosely by DFT, which in a few left the potential's cell as it was.", "In our tests the cohesive energies of 22 transition metals missed by 0.4 eV per atom on average, and a compound carries its elements' errors in proportion.", "The states at the Fermi level are averaged over about 0.1 eV.", "A label such as Ca1 counts that element's sites, in the structure's order.", "The formation energy is relative to fcc Ca, fcc Cu and tetragonal In.", "Our list of phases has no other structure of this formula, so none was compared."], "values": {"formation_energy_eV_per_atom": -0.34, "energy_above_hull_meV_per_atom": 116, "cohesive_energy_eV_per_atom": 2.91, "band_gap_eV": 0.0, "states_at_fermi_level_per_eV_per_atom": 0.36, "unenhanced_sommerfeld_coefficient_mJ_per_K2_per_mol_of_atoms": 0.86, "density_g_per_cm3": 6.06, "volume_Å3_per_atom": 24.01, "magnetic_order": "none", "dimensions_of_bonding": 3, "is_polar": false, "nearest_neighbours_Å": {"Cu–In": 2.68, "In–In": 2.96, "Ca–Cu": 3.49, "Ca–In": 3.53}, "neighbours": {"Ca1": "6 Cu at 3.49 Å, 12 In at 3.66 Å and 2 Ca at 3.89 Å", "Ca2": "12 In (6 at 3.53, 3 at 3.55 and 3 at 3.57 Å) and 4 Ca (3 at 3.73 and 1 at 3.89 Å)", "Cu": "6 In (3 at 2.68 and 3 at 2.73 Å), 3 Ca at 3.49 Å and 3 Cu at 3.50 Å", "In1": "6 In at 3.06 Å and 6 Ca at 3.55 Å [icosahedron]", "In2": "2 Cu at 2.68 and 2.73 Å, 5 In (2 at 2.96, 1 at 3.06 and 2 at 3.09 Å) and 5 Ca (2 at 3.53, 1 at 3.57 and 2 at 3.66 Å)"}, "lowest_mixture_of_other_formulas": [{"formula": "CaIn2", "space_group": "P6_3/mmc", "share_of_atoms": 0.75, "formation_energy_eV_per_atom": -0.594, "structure_is_from": "the Materials Project"}, {"formula": "Cu7In3", "space_group": "P-1", "share_of_atoms": 0.175, "formation_energy_eV_per_atom": -0.038, "structure_is_from": "the Materials Project"}, {"formula": "Cu10In7", "space_group": "C2/m", "share_of_atoms": 0.075, "formation_energy_eV_per_atom": -0.051, "structure_is_from": "the Materials Project"}], "energy_above_that_mixture_meV_per_atom": 116}, "structure": {"cell": {"a": 6.051, "c": 27.261}, "sites": [["Ca", "3a", 0, 0, 0], ["Ca", "6c", 0, 0, 0.1426], ["Cu", "6c", 0, 0, 0.3357], ["In", "3b", 0, 0, 0.5], ["In", "18h", 0.1632, 0.8368, 0.2577]], "relaxed_in": "r²SCAN", "before_relaxation": {"source": "a calculated one from the Alexandria database", "space_group": "R-3m", "cell": {"a": 6.112, "c": 27.698}, "sites": [["Ca", "3a", 0, 0, 0], ["Ca", "6c", 0, 0, 0.1423], ["Cu", "6c", 0, 0, 0.3354], ["In", "3b", 0, 0, 0.5], ["In", "18h", 0.1634, 0.8366, 0.2574]]}}, "notes_on_the_results": {"notes": ["The relaxed crystal is itself among the listed phases, one built by analogy with a form of Ca₃Cu₂Al₇.", "No lower state came from starting with parallel or opposed spins."]}, "run_times": {"relaxation_and_ground_state": ["The learned potential PET-MAD, first guess at the structure, which DFT may not use (12 atoms): 15 s on 4 vCPUs (AMD EPYC).", "r²SCAN single point, 9 runs (12 atoms): from 11 s (108 k-points, light settings) to 36 s (108 k-points, spin-polarised, light settings) on 4 vCPUs, summing to 3.5 min.", "r²SCAN single point, 3 runs (24 atoms, spin-polarised, light settings): from 17 s (98 k-points) to 28 s (100 k-points) on 16 vCPUs (AMD EPYC), summing to 62 s.", "r²SCAN relaxation, 2 runs (12 atoms): 11 s (196 k-points, 5 steps) and 14 s (320 k-points, 4 steps) on 16 vCPUs (AMD EPYC).", "r²SCAN single point with band energies (12 atoms, 196 k-points, bands at 98 k-points): 11 s on 16 vCPUs (AMD EPYC).", "Together these used 41 vCPU-minutes."]}}